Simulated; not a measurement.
{"formula": "Mg(BF4)2", "space_group": "C2/m", "property": "orbital make-up of the electronic states", "method": {"name": "r²SCAN+rVV10, with Löwdin's projections of the states", "program": "our DFT code", "known_error": "In our tests on 61 crystals, our DFT code and VASP agreed within 0.05 eV on a centre and 1 point on a share nine times in ten, but another choice of orbitals often changes a share by 10 to 60% of itself, and typically moves a centre by 0.1 eV, or by 0.3 for an early metal's d and 0.7 for a metal's p."}, "notes": ["Our DFT code projects the states on free atoms' orbitals, made orthogonal by Löwdin's method, and our own script averages over energy, so counts and shares are approximate.", "A shell's centre is the mean energy of the middle 80% of its filled states, over all its element's atoms, and its marks are the means around their 10% and 90% points. Its count includes its share of the bonds, so a formally empty shell has one too.", "What a shell has below the lowest energy that is counted, as in the 2s bands of N, O and F, is left out, so its count can be short.", "Energies are from the valence-band top, and states are counted down to −12 eV. A shell may have gaps between its marks, so its centre is a mean and needn't be a level. Weight in a distant band can pull a mark far out, and the centre too.", "The shares of the highest filled and the lowest empty state are means over any states that are degenerate with them. Those within 0.3 eV can differ, since a flatter band nearby can outweigh that state.", "The remaining notes are on the crystal's structure and ground state.", "The gap of a halide in r²SCAN+rVV10 is typically 25 to 35% too narrow, by our tests."], "caution": "Some of these results are doubtful; see the notes after them.", "structure": {"cell": {"a": 9.257, "b": 5.852, "c": 4.64, "beta": 100.54}, "sites": [["Mg", "2a", 0, 0, 0], ["B", "4i", 0.1965, 0, 0.6639], ["F", "4i", 0.1537, 0, 0.3534], ["F", "4i", 0.3435, 0, 0.7425], ["F", "8j", 0.1273, 0.1894, 0.7775]], "relaxed_in": "r²SCAN+rVV10", "starting_structure": "a calculated one from the Alexandria database"}, "values": {"filled_shells": {"B 2p": {"electrons_per_atom": 0.8, "centre_eV": -4.32, "lower_mark_eV": -4.9, "upper_mark_eV": -3.0}, "F 2p": {"electrons_per_atom": 5.6, "centre_eV": -2.09, "lower_mark_eV": -5.1, "upper_mark_eV": -0.2}}, "shares_within_0.3_eV_of_the_valence_band_top_percent": {"F 2p": 99}, "shares_within_0.3_eV_of_the_conduction_band_bottom_percent": {"F 2p": 3, "B 2p": 2, "the rest": 95}, "shares_of_the_highest_filled_state_percent": {"F 2p": 99}, "shares_of_the_lowest_empty_state_percent": {"F 2p": 2, "B 2p": 1, "the rest": 97}}, "ground_state": {"method": "r²SCAN+rVV10", "program": "our DFT code", "energy_above_hull_meV_per_atom": 62, "magnetic_order": "none"}, "notes_on_the_results": {"notes": ["The rest of the states lies in shells that aren't named, such as most elements' outer s, or in no orbital, as between the atoms. At the conduction-band bottom it is so large that the named shells are a poor description. Most metals' empty p shells aren't projected on, so their neighbours' counts and shares take in part of that weight.", "The remaining notes are on the crystal's structure and ground state.", "The crystal lies 62 meV per atom above another structure of this formula, one built by analogy with a form of BaB₂F₈, in space group P-3m1."]}, "run_times": {"this_property": ["Our DFT code, r²SCAN+rVV10 single point with density of states (11 atoms, 150 k-points, 1,452-point k-mesh for the density of states): 9 s on 16 vCPUs (AMD EPYC)."]}}